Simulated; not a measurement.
{"formula": "MgTi8O16", "space_group": "P1", "property": "a calculation that gave no result", "of": {"calculation": "the dielectric response"}, "method": {"name": "the dielectric response, for the crystal as relaxed in r²SCAN+U (U = 1.4 eV on Ti)", "program": "dft"}, "notes": ["Perturbation theory here doesn't take r²SCAN+U with spin. So this calculation moves atoms for the vibrations and the Born charges, and takes the electronic permittivity from HSE06, or failing that from PBEsol. It also repeats the whole in PBEsol, for comparison.", "The remaining notes are on the crystal's structure and ground state.", "r²SCAN+U can choose the wrong magnetic order, or give one to a crystal that really has none.", "A U can give moments to a compound with one d electron that really has none, as it does the metal SrVO₃, and VO₂, whose ions really pair.", "With a U, an order of the d orbitals can distort a crystal far more than it really does."], "caution": "The crystal's structure or ground state is in some doubt; see the notes after the results.", "structure": {"cell": {"a": 5.301, "b": 5.577, "c": 9.343, "alpha": 88.4, "beta": 87.05, "gamma": 89.23}, "sites": [["Mg", "1a", 0, 0, 0], ["Ti", "1a", 0.1116, 0.5708, 0.8525], ["Ti", "1a", 0.1305, 0.0995, 0.6207], ["Ti", "1a", 0.3727, 0.6053, 0.3772], ["Ti", "1a", 0.4161, 0.1143, 0.1404], ["Ti", "1a", 0.5861, 0.8914, 0.8542], ["Ti", "1a", 0.6309, 0.3956, 0.6218], ["Ti", "1a", 0.8732, 0.9076, 0.3763], ["Ti", "1a", 0.8865, 0.4327, 0.1435], ["O", "1a", 0.0388, 0.1024, 0.2146], ["O", "1a", 0.0505, 0.6103, 0.2676], ["O", "1a", 0.1642, 0.3379, 0.0019], ["O", "1a", 0.1714, 0.8462, 0.4812], ["O", "1a", 0.3182, 0.3591, 0.5041], ["O", "1a", 0.3301, 0.8578, 0.9998], ["O", "1a", 0.4471, 0.6166, 0.7724], ["O", "1a", 0.4521, 0.1107, 0.7311], ["O", "1a", 0.5484, 0.3977, 0.2266], ["O", "1a", 0.5539, 0.9003, 0.266], ["O", "1a", 0.6719, 0.6559, 0.4816], ["O", "1a", 0.6765, 0.1565, 0.002], ["O", "1a", 0.8195, 0.1445, 0.504], ["O", "1a", 0.8353, 0.666, 0.9997], ["O", "1a", 0.9559, 0.3877, 0.7297], ["O", "1a", 0.9572, 0.8925, 0.787]], "relaxed_in": "r²SCAN+U (U = 1.4 eV on Ti)", "starting_structure": "a calculated one from the Materials Project"}, "ground_state": {"method": "r²SCAN+U", "program": "dft", "energy_above_hull_meV_per_atom": 57, "magnetic_order": "ferromagnetic", "kind_of_order_is_decided_in_this_method": false}, "notes_on_the_results": {"notes": ["It was stopped before it finished.", "The remaining notes are on the crystal's structure and ground state.", "The crystal's relaxation began in space group P-1 with 25 atoms in the primitive cell, and didn't keep that symmetry.", "The magnetic order is undecided, since the lowest states are too close to rank with confidence."]}, "run_times": {"this_calculation": ["r²SCAN+U finite-difference Γ-point phonons with their ground state, unfinished (25 atoms, 147 k-points, spin-polarised): 7.5 h on 16 vCPUs (Intel Xeon)."]}}